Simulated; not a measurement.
{"formula": "VPt12Zn3", "space_group": "P4/mmm", "property": "orbital make-up of the electronic states", "method": {"name": "r²SCAN, with Löwdin's projections of the states", "program": "our DFT code", "known_error": "In our tests on 61 crystals, our DFT code and VASP agreed within 0.05 eV on a centre and 1 point on a share nine times in ten, but another choice of orbitals often changes a share by 10 to 60% of itself, and typically moves a centre by 0.1 eV, or by 0.3 for an early metal's d and 0.7 for a metal's p."}, "notes": ["Our DFT code projects the states on free atoms' orbitals, made orthogonal by Löwdin's method, and our own script averages over energy, so counts and shares are approximate.", "A shell's centre is the mean energy of the middle 80% of its filled states, over all its element's atoms, and its marks are the means around their 10% and 90% points. Its count includes its share of the bonds, so a formally empty shell has one too.", "In our tests against measurement (in arXiv:1505.05245 and arXiv:2007.11150), r²SCAN put the d states of Zn and Cd 1.6 to 3.2 eV too high.", "Energies are from the Fermi level, and states are counted down to −12 eV, or −17 for V 3d and Zn 3d. A shell may have gaps between its marks, so its centre is a mean and needn't be a level. Weight in a distant band can pull a mark far out, and the centre too.", "Densities of states are of both spins, and are converged to about 5%, except beside narrow peaks and in dips. Those at the Fermi level are averaged over about 0.1 eV, so beside a steep edge they take in its tail.", "The rest of the states lies in shells that aren't named, such as most elements' outer s, or in no orbital, as between the atoms. Most metals' empty p shells aren't projected on, so their neighbours' counts and shares take in part of that weight.", "These states are calculated without spin–orbit coupling, which would split Pt 5d.", "The remaining notes are on the crystal's structure and ground state.", "r²SCAN can give a metal moments that are too large, or that the real one lacks, and can choose the wrong order."], "caution": "The crystal's structure or ground state is in some doubt; see the notes after the results.", "structure": {"cell": {"a": 3.891, "c": 15.577}, "sites": [["V", "1a", 0, 0, 0], ["Pt", "1c", 0.5, 0.5, 0], ["Pt", "1d", 0.5, 0.5, 0.5], ["Pt", "2h", 0.5, 0.5, 0.2486], ["Pt", "4i", 0, 0.5, 0.1223], ["Pt", "4i", 0, 0.5, 0.3747], ["Zn", "1b", 0, 0, 0.5], ["Zn", "2g", 0, 0, 0.2519]], "relaxed_in": "r²SCAN", "starting_structure": "a calculated one from the Alexandria database"}, "values": {"filled_shells": {"V 3d": {"electrons_per_atom": 3.8, "centre_eV": -2.35, "lower_mark_eV": -5.8, "upper_mark_eV": -0.2}, "Pt 5d": {"electrons_per_atom": 9.0, "centre_eV": -3.49, "lower_mark_eV": -6.2, "upper_mark_eV": -1.1}, "Zn 3d": {"electrons_per_atom": 10.0, "centre_eV": -7.08, "lower_mark_eV": -7.5, "upper_mark_eV": -5.8}}, "states_at_the_fermi_level_per_eV_per_atom": 0.82, "mean_states_per_eV_per_atom_in_ranges_from_the_fermi_level": {"−1.5 to 0 eV": 0.91, "−0.3 to 0 eV": 0.82, "0 to 0.3 eV": 0.75, "0 to 1.5 eV": 0.49}, "shares_at_the_fermi_level_percent": {"Pt 5d": 75, "V 3d": 11, "the rest": 14}, "states_at_the_fermi_level_per_eV_per_atom_of_its_element": {"V 3d": 1.44, "Pt 5d": 0.82, "Zn 3d": 0.014}}, "ground_state": {"method": "r²SCAN", "program": "our DFT code", "energy_above_hull_meV_per_atom": 1, "magnetic_order": "antiferromagnetic", "kind_of_order_is_decided_in_this_method": false}, "notes_on_the_results": {"notes": ["Within 1.5 eV of the Fermi level the density of states, per eV and atom and averaged over about 0.1 eV, is highest (1.36) at the lower end of that range. Within 1.5 eV of the Fermi level it is lowest (0.30) at +0.80 eV.", "The remaining notes are on the crystal's structure and ground state.", "The magnetic order is undecided, since the lowest states are too close to rank with confidence."]}, "run_times": {"this_property": ["Our DFT code, r²SCAN single point with density of states (32 atoms, 243 k-points, 867-point k-mesh for the density of states, spin-polarised): 2.8 min on 16 vCPUs (AMD EPYC)."]}}